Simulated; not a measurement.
{"formula": "AgRuF6", "space_group": "P-31c", "property": "lattice thermal conductivity", "of": {"temperature_K": 600}, "method": {"name": "the phonons' Boltzmann equation with three-phonon, four-phonon and isotope scattering but none by spins, and wave-like tunnelling between branches, on forces from r²SCAN", "program": "The DFT code, phono3py 4.13 and FourPhonon 1.3, with our own scripts for the force constants", "known_error": "In our tests near 300 K, some in PBEsol, crystals that were too anharmonic for this method or had imaginary modes came out at 0.3 to 4 times the measured value."}, "notes": ["The crystal is taken as perfectly ordered, and any mixing of its elements on one kind of site, as in a solid solution, would usually lower the conductivity, and greatly if their masses differ widely.", "Wavevectors q are in the reciprocal axes of the conventional cell.", "The remaining notes are on the crystal's structure and ground state.", "r²SCAN can choose the wrong magnetic order, or give one to a crystal that really has none."], "caution": "Some of these results are doubtful; see the notes after them.", "structure": {"cell": {"a": 5.176, "c": 10.136}, "sites": [["Ag", "2c", "1/3", "2/3", 0.25], ["Ru", "2b", 0, 0, 0], ["F", "12i", 0.0162, 0.3023, 0.6081]], "relaxed_in": "r²SCAN", "starting_structure": "a calculated one from the Alexandria database"}, "values": {"conductivity_W_per_m_K": null}, "ground_state": {"method": "r²SCAN", "program": "dft", "energy_above_hull_meV_per_atom": 0, "magnetic_order": "antiferromagnetic"}, "notes_on_the_results": {"notes": ["The conductivity isn't settled, since at 600 K the calculated widths of its phonons are on average 43.2% of their frequencies, counting none as over 100%, and we trust this perturbation theory only up to 8%. Without four-phonon scattering, whose calculated rates are unsure once they are so high, the mean width would be 12.7%. The fitted force constants give no imaginary phonon.", "The solution itself came to 0.87 W/(m K), as a mean over directions. That and the figures below may be far off, and count as no values. In our tests, crystals that were too anharmonic mostly came out at 0.4 to 0.9 times their measured conductivities, but CuI at 4 times. The force constants were fitted to the forces in 44 randomly displaced supercells, with Born charges found by perturbation theory with PBEsol+U, on the crystal as relaxed in that, with a U of 3.5 eV on Ru.", "By direction, the solution came to 0.85 W/(m K) in the plane of a and b, and 0.91 along c.", "The forces are those of the antiferromagnetic state that was calculated, at 0 K. Its spins then have less symmetry than the crystal, so the fit averages the force constants over their domains, and misses the harmonic forces by 0.9%. Heat that the spins carry is left out, and so is their scattering of phonons. That scattering would lower the lattice's part, above all where the spins are disordered. In our test at 300 K, MnF₂, MnO and MnTe, and NiO and Fe₂O₃ with a U, came out at 0.7 to 1.4 times their measured conductivities, but Cr₂O₃ at 3.4 times.", "The heat capacity is 2.67 MJ/(m³ K). In displacements as large as classical thermal motion's, the cubic forces are 27% of the harmonic ones. The strongest bonds set that figure, which says little of a loosely held atom. Over all the modes, most of which carry little heat, the phonons' widths are on average 43.2% of their frequencies, and would be 12.7% without four-phonon scattering. Four-phonon collisions make 69% of the scattering of those that carry the heat.", "Half of the heat is carried by phonons below 25 cm⁻¹, and nine tenths below 610, in a spectrum that reaches 673 and whose widest gap runs from 294 to 548. Half is carried by free paths of over 0.59 nm, in modes that hold 1.3% of the heat capacity. Half is carried by phonons that are faster than 1.3 km/s, and half by those that live longer than 0.40 ps. These medians follow whichever modes still carry the heat, so more scattering can raise them.", "By frequency, in steps of 100 cm⁻¹ from zero, the shares of the heat are 73, 6, 10, 0, 0, 1 and 11%. By branch, counted from the lowest at each wavevector, the first 6 carry 25, 25, 11, 2, 2 and 1%, and the other 42 together 34%.", "These are the 8 modes with the largest shares of the heat on this mesh of 405 wavevectors, each with its number of equivalent wavevectors, its frequency, speed and lifetime, and their joint share: branch 2 at q = (1/9, 0, 1/5), ×12, 13 cm⁻¹, 2.1 km/s, 2.1 ps, 11.5%; branch 1 at q = (1/9, 0, 1/5), ×12, 10 cm⁻¹, 1.4 km/s, 2.8 ps, 7.5%; branch 2 at q = (1/9, 0, 0), ×6, 14 cm⁻¹, 1.7 km/s, 2.1 ps, 4.9%; branch 1 at q = (1/9, 0, 2/5), ×12, 16 cm⁻¹, 1.3 km/s, 2.0 ps, 3.4%; branch 3 at q = (1/9, 0, 1/5), ×12, 27 cm⁻¹, 2.6 km/s, 0.27 ps, 2.3%; branch 3 at q = (1/9, 0, 0), ×6, 18 cm⁻¹, 2.1 km/s, 0.58 ps, 2.0%; branch 3 at q = (0, 0, 1/5), ×2, 16 cm⁻¹, 2.3 km/s, 1.6 ps, 1.9%; branch 1 at q = (1/9, 0, 0), ×6, 5 cm⁻¹, 0.71 km/s, 3.9 ps, 1.5%. The modes nearest Γ also stand for the longer waves that the mesh misses, so their shares, and those of the lowest frequencies, depend on the mesh. The four-phonon rates are sampled at random, so the lifetime and share of a mode that is scattered mostly that way can be far off.", "It would be 35% higher without four-phonon scattering, the same with one isotope of each element, and the same by relaxation times. Tunnelling between modes gives 93% of it, or 0.81 W/(m K), which is left out of the shares of the heat above. In grains of 100 nm, whose walls scatter every phonon, it is 0.87 W/(m K), or 100% as much. That includes 0.81 W/(m K) of tunnelling, which was calculated again with the walls' scattering added to the modes' widths. Of the heat in those grains, tunnelling aside, half is carried below 26 cm⁻¹ and nine tenths below 610, and the lowest three branches carry 60%. With tunnelling, the conductivity within such a grain is 0.85 W/(m K) along a, 0.85 along b and 0.90 along c. Tunnelling isn't calculated again for the mean values without four-phonon scattering and with one isotope of each element, but is held at 0.81 W/(m K).", "By the fitted force constants, the lowest optical mode at Γ is 48 cm⁻¹, with 50% of its kinetic energy on F and 50% on Ag; and the lowest mode of the waves that double the cell, at M, is 22 cm⁻¹, with 39% of its kinetic energy on Ag, 32% on F and 29% on Ru. Under 40 cm⁻¹ the fit can be off by tens of cm⁻¹, and can hide a weak instability. A mode can be low because its atoms are heavy, so these shares needn't show which atom is held most loosely.", "At 600 K its phonons are strongly damped. Heat then also shifts their frequencies, which is left out, and can change the value by a third or more.", "A separate calculation of its harmonic spectrum, by frozen waves, found no imaginary mode at its own wavevectors.", "The remaining notes are on the crystal's structure and ground state.", "Without a U, the gap in r²SCAN of a compound with moments on an open d shell can be several times too narrow.", "The ground state leaves out spin–orbit coupling, which is strong on Ru, and can change or remove the moments, and with them the order and any gap."]}, "run_times": {"this_property": ["Drawing of randomly displaced supercells: 2 s on 4 vCPUs (Intel Xeon).", "r²SCAN single point, 48 runs (spin-polarised): from 35 s (128 atoms, 4 k-points) to 3.7 min (160 atoms, 9 k-points) on 16 vCPUs, summing to 58 min.", "PBEsol+U single point (32 atoms, 24 k-points, spin-polarised): 19 s on 4 vCPUs (AMD EPYC).", "PBEsol+U single point, 2 runs (32 atoms, spin-polarised): 24 s (90 k-points) and 30 s (96 k-points) on 16 vCPUs (AMD EPYC).", "PBEsol+U relaxation, 2 runs (32 atoms, spin-polarised): 26 s (24 k-points, 7 steps) and 29 s (54 k-points, 2 steps) on 16 vCPUs (AMD EPYC).", "PBEsol+U single point with band energies, 3 runs (32 atoms, 90 k-points, spin-polarised): from 23 s (bands at 10 k-points) to 70 s (bands at 116 k-points) on 16 vCPUs (AMD EPYC), summing to 2.3 min.", "PBEsol+U DFPT permittivity and Born charges with their ground state (32 atoms, 54 k-points, further k-points of its own for the field's response, spin-polarised): 4.5 min on 16 vCPUs (AMD EPYC).", "phono3py and FourPhonon, phonon Boltzmann transport with three-phonon scattering and randomly sampled four-phonon processes, after a fit of force constants to given forces (16 atoms, 405 three-phonon q-points): 4.5 min on 16 vCPUs (AMD EPYC).", "Together these used 19 vCPU-hours."]}}